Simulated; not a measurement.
{"material": "amorphous Sn₇₃Al₁₅Ga₁₂ oxide", "family": "amorphous oxide semiconductors", "design": {"base": "Sn", "second": "Ga", "second_percent": 12, "third": "Al", "third_percent": 15, "fourth": null, "fourth_percent": 0}, "nominal_atomic_percent": {"Al": 5.24, "Ga": 4.19, "O": 65.1, "Sn": 25.48}, "method": "The learned potential PET-MAD-S 1.6 cooled 6 melts of about 102 atoms (starting temperature 3300 to 3600 K) at 72 to 220 K/ps, with its pressure corrected to DFT's, to 45% of their starting temperature, and then to 300 K in a few ps. r²SCAN+rVV10 then relaxed each glass's atoms and volume at 0 K. Springs kept the hot anions from pairing. So fast a quench leaves more disorder than a real glass has, and the composition may really crystallise or unmix. VASP then calculated the cells in r²SCAN+rVV10 at one k-point, without spin. A cell counts as relaxed if no force is over 0.15 eV/Å. A learned potential proposes how the ions follow a strain or a field, and directions in which it slides are pinned. That can leave one cell's modulus a fifth too high. The moduli are Voigt's averages, an upper bound. Neighbours are counted within 1.32 times the cation's usual distance to its three nearest anions, and their means are over the cations. The mean bond length averages each kind of bond's median. The formation energy is from the elements' crystals and molecules, whose runs had their own cutoff and k-meshes, with no correction. The electrons' responses are plain r²SCAN's. ε∞ is from our DFT code, by perturbation theory on a 3×3×3 mesh, with the cells as VASP had relaxed them. The ions' part of κ is VASP's, with Born charges from a finite field at one k-point. The spectrum is VASP's, of independent electrons on a 3×3×3 mesh, with the empty bands raised by HSE06's shift. Tauc's line is fitted where α is 30,000 to 200,000 per cm, and no gap is given where it ends well below the cells' lowest transitions. The index is at 633 nm, from our DFT code's ε∞, with that spectrum's dispersion.", "check_against_measurements": {"summary": "Against measurements on dense films and bulk glasses of oxides and oxynitrides, this method's mean error, and its root-mean-square error in a change, were: density 1% low and 5% (45 cases); Young's modulus 18% low and 21% (29 cases); index 1% high and 3% (34 cases); dielectric constant κ 3% low and 37% (76 cases); Tauc gap 13% low and 23% (31 cases, and 1 with no value). Over amorphous materials of all sorts, they were 1% high and 2% for 50 bond lengths, and 1% high and 13% for 53 coordination numbers. No formation energy or thermal conductivity was compared. Those cases had ε∞ from VASP's finite field at one k-point, so the index and κ with our DFT code's ε∞ haven't been compared with measurements.", "properties": {"density": {"bar": "met", "least_change_taken_as_resolved": "12%"}, "Young's modulus": {"bar": "missed, with an error in a change of 21% (23% among films), against a bar of 11% and 64% for predicting no change", "least_change_taken_as_resolved": "26%"}, "refractive index": {"bar": "missed, with an error in a change of 4.1% among films, against a bar of 3.5% and 19% for predicting no change", "least_change_taken_as_resolved": "7%"}, "dielectric constant κ": {"bar": "missed, with an error in a change of 37% (45% among films), against a bar of 15% and 90% for predicting no change", "least_change_taken_as_resolved": "57%"}, "mean bond length": {"bar": "missed, with an error in a change of 2.7% among films, against a bar of 2% and 22% for predicting no change", "least_change_taken_as_resolved": "4%"}, "mean coordination number": {"bar": "missed, with an error in a change of 13% (15% among films), against a bar of 10% and 69% for predicting no change", "least_change_taken_as_resolved": "17%"}}}, "density_g_per_cm3": {"mean": 6.134, "standard_error": 0.037, "cells": 6}, "youngs_modulus_gpa": {"mean": 128.867, "standard_error": 6.495, "cells": 5}, "refractive_index": {"mean": 2.075, "standard_error": 0.01, "cells": 4}, "static_dielectric_constant": {"mean": 14.907, "standard_error": 0.257, "cells": 4}, "mean_coordination": {"mean": 5.638, "standard_error": 0.023, "cells": 6}, "mean_bond_length_angstrom": {"mean": 2.024, "standard_error": 0.004, "cells": 6}, "formation_energy_ev_per_atom": {"mean": -1.95, "standard_error": 0.013, "cells": 6}, "reuss_lower_bound_on_youngs_modulus_gpa": 116.316, "neighbours": {"Al": {"O": {"number": 4.906, "median_distance_angstrom": 1.834}}, "Ga": {"O": {"number": 4.769, "median_distance_angstrom": 1.909}}, "O": {"Al": {"number": 0.395, "median_distance_angstrom": 1.834}, "Ga": {"number": 0.312, "median_distance_angstrom": 1.909}, "Sn": {"number": 2.317, "median_distance_angstrom": 2.072}}, "Sn": {"O": {"number": 5.935, "median_distance_angstrom": 2.072}}}, "notes_on_the_results": {"remarks": ["1 of the 6 melts showed Bragg peaks at first, and ended amorphous only when cooled again, faster.", "Cell 1 gave no elastic constants. They came out unstable, which this method's noise can cause.", "HSE06's highest filled and lowest empty levels at Γ, which may be a defect's, lie 2.48, 2.29, 2.46, 2.28 eV apart in the cells. It puts the six levels on each side of the gap 1.13 eV further apart, on average, than r²SCAN does.", "No Tauc gap is given, since the fitted line ends below the cells' lowest transitions.", "The cells' own indices are 2.052, 2.062, 2.092, 2.093, and those cells' mean density is 6.140 g/cm³."]}, "run_times": ["r²SCAN response to a field in our DFT code, 4 runs (98 to 103 atoms): 26 to 32 s each on one H100."]}